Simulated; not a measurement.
{"series": "The ions of HfF2(OH)ₙ, in the gas", "what_changes": "the number of OH ligands, n", "about": "These values are gathered from the members' own records, and the series may have further members that aren't given here. A pair of members is compared in the methods that have both. The methods disagree on it if two put it in opposite orders, each by more than any stated margin, and it's otherwise too close to tell if one is within that margin. Signs are counted likewise. A percentage is null where the mean size is within the margin. Agreement between methods doesn't show that they're right.", "quantities": [{"quantity": "the vertical ionisation energy, in eV", "methods_and_checks": ["Single points in PySCF, in a triple-zeta basis with diffuse functions (quadruple zeta for CCSD(T)), on ωB97X-D3(BJ) structures, with a shared spin–orbit shift and, unless the value is vertical, zero-point energy. A member may never have been made. The check that follows covers only the members that are marked as within it. On 24 measured vertical ionisation energies of transition metals' compounds (d⁰ and d¹⁰ halides and oxides, metallocenes and two carbonyls), ωB97M-V is off by a mean of 0.22 eV (2.3%), which passes the limit of 5% that was set beforehand, as do its trends."], "members": [{"member": "HfF2", "ωB97M-V": 8.05, "PBE0-D3(BJ)": 7.84, "r²SCAN-D4": 7.84, "B2GP-PLYP-D3(BJ)": 7.94, "CCSD(T)": 8.1}, {"member": "HfF2(OH)", "ωB97M-V": 7.71, "PBE0-D3(BJ)": 7.82, "r²SCAN-D4": 7.87, "B2GP-PLYP-D3(BJ)": 7.75, "CCSD(T)": 7.71}, {"member": "HfF2(OH)2", "ωB97M-V": 12.2, "PBE0-D3(BJ)": 11.78, "r²SCAN-D4": 11.44, "B2GP-PLYP-D3(BJ)": 12.2, "CCSD(T)": 12.35}], "agreement": {"margin": 0.05, "all methods": {"on_each_member's_sign": {"agree": 3, "disagree": 0}, "on_each_pair's_order": {"agree": 2, "disagree": 0, "too_close_to_tell": 1}}, "PBE0-D3(BJ) against ωB97M-V": {"on_each_member's_sign": {"agree": 3, "disagree": 0}, "on_each_pair's_order": {"agree": 2, "disagree": 0, "too_close_to_tell": 1}, "mean_difference": -0.173, "mean_absolute_difference_as_percent_of_the_mean_size": 2.6, "mean_absolute_difference_in_changes_between_members_as_percent_of_their_mean_size": 11.8}, "r²SCAN-D4 against ωB97M-V": {"on_each_member's_sign": {"agree": 3, "disagree": 0}, "on_each_pair's_order": {"agree": 2, "disagree": 0, "too_close_to_tell": 1}, "mean_difference": -0.27, "mean_absolute_difference_as_percent_of_the_mean_size": 4.0, "mean_absolute_difference_in_changes_between_members_as_percent_of_their_mean_size": 20.5}, "B2GP-PLYP-D3(BJ) against ωB97M-V": {"on_each_member's_sign": {"agree": 3, "disagree": 0}, "on_each_pair's_order": {"agree": 3, "disagree": 0}, "mean_difference": -0.0233, "mean_absolute_difference_as_percent_of_the_mean_size": 0.5, "mean_absolute_difference_in_changes_between_members_as_percent_of_their_mean_size": 3.3}, "CCSD(T) against ωB97M-V": {"on_each_member's_sign": {"agree": 3, "disagree": 0}, "on_each_pair's_order": {"agree": 3, "disagree": 0}, "mean_difference": 0.0667, "mean_absolute_difference_as_percent_of_the_mean_size": 0.7, "mean_absolute_difference_in_changes_between_members_as_percent_of_their_mean_size": 3.3}}}, {"quantity": "the adiabatic ionisation energy, in eV", "methods_and_checks": ["Single points in PySCF, in a triple-zeta basis with diffuse functions (quadruple zeta for CCSD(T)), on ωB97X-D3(BJ) structures, with a shared spin–orbit shift and, unless the value is vertical, zero-point energy. A member may never have been made. Each ion has the lowest form that any start reached. Other isomers weren't searched for, and may lie lower. The check that follows covers only the members that are marked as within it. On 23 measured adiabatic ionisation energies of transition metals' compounds (small oxides, carbonyls, Cp compounds and three monofluorides), ωB97M-V is off by a mean of 0.22 eV (2.9%), which passes the limit of 5% that was set beforehand, as do its trends."], "members": [{"member": "HfF2", "ωB97M-V": 7.78, "PBE0-D3(BJ)": 7.52, "r²SCAN-D4": 7.48, "B2GP-PLYP-D3(BJ)": 7.68, "CCSD(T)": 7.86}, {"member": "HfF2(OH)", "ωB97M-V": 7.4, "PBE0-D3(BJ)": 7.45, "r²SCAN-D4": 7.46, "B2GP-PLYP-D3(BJ)": 7.46, "CCSD(T)": 7.45}, {"member": "HfF2(OH)2", "ωB97M-V": 11.44, "PBE0-D3(BJ)": 11.19, "r²SCAN-D4": 11.05, "B2GP-PLYP-D3(BJ)": 11.51, "CCSD(T)": 11.6}], "agreement": {"margin": 0.05, "all methods": {"on_each_member's_sign": {"agree": 3, "disagree": 0}, "on_each_pair's_order": {"agree": 2, "disagree": 0, "too_close_to_tell": 1}}, "PBE0-D3(BJ) against ωB97M-V": {"on_each_member's_sign": {"agree": 3, "disagree": 0}, "on_each_pair's_order": {"agree": 3, "disagree": 0}, "mean_difference": -0.153, "mean_absolute_difference_as_percent_of_the_mean_size": 2.1, "mean_absolute_difference_in_changes_between_members_as_percent_of_their_mean_size": 7.7}, "r²SCAN-D4 against ωB97M-V": {"on_each_member's_sign": {"agree": 3, "disagree": 0}, "on_each_pair's_order": {"agree": 2, "disagree": 0, "too_close_to_tell": 1}, "mean_difference": -0.21, "mean_absolute_difference_as_percent_of_the_mean_size": 2.8, "mean_absolute_difference_in_changes_between_members_as_percent_of_their_mean_size": 11.1}, "B2GP-PLYP-D3(BJ) against ωB97M-V": {"on_each_member's_sign": {"agree": 3, "disagree": 0}, "on_each_pair's_order": {"agree": 3, "disagree": 0}, "mean_difference": 0.01, "mean_absolute_difference_as_percent_of_the_mean_size": 0.9, "mean_absolute_difference_in_changes_between_members_as_percent_of_their_mean_size": 4.2}, "CCSD(T) against ωB97M-V": {"on_each_member's_sign": {"agree": 3, "disagree": 0}, "on_each_pair's_order": {"agree": 3, "disagree": 0}, "mean_difference": 0.0967, "mean_absolute_difference_as_percent_of_the_mean_size": 1.1, "mean_absolute_difference_in_changes_between_members_as_percent_of_their_mean_size": 2.7}}}, {"quantity": "the adiabatic electron affinity, in eV", "methods_and_checks": ["Single points in PySCF, in a triple-zeta basis with diffuse functions (quadruple zeta for CCSD(T)), on ωB97X-D3(BJ) structures, with a shared spin–orbit shift and, unless the value is vertical, zero-point energy. A member may never have been made. Each ion has the lowest form that any start reached. Other isomers weren't searched for, and may lie lower. The check that follows covers only the members that are marked as within it. On 36 measured adiabatic electron affinities of transition metals' compounds (mostly oxides and carbonyls, with only two halides), ωB97M-V is off by a mean of 0.20 eV (9.8%), which passes the limit of 12% that was set beforehand, as do its trends."], "members": [{"member": "HfF2", "ωB97M-V": 0.79, "PBE0-D3(BJ)": 0.91, "r²SCAN-D4": 0.85, "B2GP-PLYP-D3(BJ)": 0.83, "CCSD(T)": 0.77}, {"member": "HfF2(OH)", "ωB97M-V": 0.94, "PBE0-D3(BJ)": 0.86, "r²SCAN-D4": 0.77, "B2GP-PLYP-D3(BJ)": 0.95, "CCSD(T)": 1.04}, {"member": "HfF2(OH)2", "note": "In ωB97M-V the anion lies above the neutral and a free electron, so it's at best metastable.", "ωB97M-V": -0.3, "PBE0-D3(BJ)": -0.22, "r²SCAN-D4": -0.19, "B2GP-PLYP-D3(BJ)": -0.26, "CCSD(T)": -0.21}], "agreement": {"margin": 0.05, "all methods": {"on_each_member's_sign": {"agree": 3, "disagree": 0}, "on_each_pair's_order": {"agree": 2, "disagree": 1}}, "PBE0-D3(BJ) against ωB97M-V": {"on_each_member's_sign": {"agree": 3, "disagree": 0}, "on_each_pair's_order": {"agree": 2, "disagree": 0, "too_close_to_tell": 1}, "mean_difference": 0.04, "mean_absolute_difference_as_percent_of_the_mean_size": 13.8, "mean_absolute_difference_in_changes_between_members_as_percent_of_their_mean_size": 16.1}, "r²SCAN-D4 against ωB97M-V": {"on_each_member's_sign": {"agree": 3, "disagree": 0}, "on_each_pair's_order": {"agree": 2, "disagree": 1}, "mean_difference": 0.0, "mean_absolute_difference_as_percent_of_the_mean_size": 16.7, "mean_absolute_difference_in_changes_between_members_as_percent_of_their_mean_size": 22.6}, "B2GP-PLYP-D3(BJ) against ωB97M-V": {"on_each_member's_sign": {"agree": 3, "disagree": 0}, "on_each_pair's_order": {"agree": 3, "disagree": 0}, "mean_difference": 0.03, "mean_absolute_difference_as_percent_of_the_mean_size": 4.4, "mean_absolute_difference_in_changes_between_members_as_percent_of_their_mean_size": 2.4}, "CCSD(T) against ωB97M-V": {"on_each_member's_sign": {"agree": 3, "disagree": 0}, "on_each_pair's_order": {"agree": 3, "disagree": 0}, "mean_difference": 0.0567, "mean_absolute_difference_as_percent_of_the_mean_size": 10.3, "mean_absolute_difference_in_changes_between_members_as_percent_of_their_mean_size": 9.7}}}, {"quantity": "the peak of the total cross section for ionisation by electrons, in Å²", "methods_and_checks": ["The binary-encounter-Bethe (BEB) model, on PySCF's Hartree–Fock orbitals with its threshold moved to DFT's ionisation energy, or on G₀W₀'s levels from ωB97X-D3(BJ). Both have core potentials beyond Ne. On 1 measured peak cross section of a transition metal's compound, BEB on Hartree–Fock's levels is off by 0.30 Å² (2.0%), but that is too few to judge."], "members": [{"member": "HfF2", "BEB on Hartree–Fock's levels": 6.18, "BEB on G₀W₀'s levels": 7.18}, {"member": "HfF2(OH)", "BEB on Hartree–Fock's levels": 7.4, "BEB on G₀W₀'s levels": 8.76}, {"member": "HfF2(OH)2", "BEB on Hartree–Fock's levels": 8.63, "BEB on G₀W₀'s levels": 10.3}], "agreement": {"BEB on G₀W₀'s levels against BEB on Hartree–Fock's levels": {"on_each_member's_sign": {"agree": 3, "disagree": 0}, "on_each_pair's_order": {"agree": 3, "disagree": 0}, "mean_difference": 1.34, "mean_absolute_difference_as_percent_of_the_mean_size": 18.1, "mean_absolute_difference_in_changes_between_members_as_percent_of_their_mean_size": 27.3}}}, {"quantity": "the mean static electronic polarisability, in Å³", "methods_and_checks": ["ωB97M-V without its VV10 term, in PySCF, with all electrons in x2c-TZVPPall and diffuse functions. The polarisability is the electronic part alone, from the dipole in small static fields. The check that follows covers only the members that are marked as within it. On 16 measured polarisabilities (of hydrides, halides, three metallocenes and OsO4), ωB97M-V is off by a mean of 0.31 Å³ (3.6%), which passes the limit of 6% that was set beforehand, as do its trends."], "members": [{"member": "HfF2", "ωB97M-V": 9.96}, {"member": "HfF2(OH)", "ωB97M-V": 7.67}, {"member": "HfF2(OH)2", "ωB97M-V": 6.58}]}]}